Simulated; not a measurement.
{"formula": "PbC2O4", "space_group": "P-1", "property": "effective masses", "method": {"name": "r²SCAN+rVV10 without spin–orbit coupling or phonons, as the bare bands' conductivity masses, averaged over each edge's carriers at 300 K", "program": "The DFT code and BoltzTraP2 26.3.1", "known_error": "In our tests against HSE06 with spin–orbit coupling, r²SCAN's mean masses were 8% off for the electrons of 12 semiconductors and 13% off for the holes of nine, which were mostly too light."}, "notes": ["A carrier's mass is the harmonic mean over directions.", "The distance to the next band is the least at one k-point, among the states within 0.1 eV of the edge.", "Spin–orbit coupling on its heavy atoms can change the masses markedly.", "Coordinates of k are in the reciprocal axes of the conventional cell.", "The remaining notes are on the crystal's structure and ground state.", "The gap in r²SCAN+rVV10 is typically 20 to 30% too narrow, by our tests."], "values": {"electron_mass_mₑ": 2.2, "electron_masses_by_direction_mₑ": {"at 19° from [1−1−1]": 1.5, "at 19° from [01−1]": 2.6, "at 7° from a": 3.0}, "electron_density_of_states_mass_mₑ": 3.2, "effective_density_of_conduction_states_at_300_K_per_cm3": 1.4e+20, "conduction_bottom_at": "near k = (0.33, 0.44, −0.04)", "distance_to_the_next_conduction_band_eV": 0.11, "hole_mass_mₑ": 1.7, "hole_masses_by_direction_mₑ": {"at 10° from [101]": 0.96, "at 19° from [1−1−1]": 2.0, "at 20° from [11−1]": 5.4}, "hole_density_of_states_mass_mₑ": 3.6, "effective_density_of_valence_states_at_300_K_per_cm3": 1.7e+20, "valence_top_at": "near k = (0.62, 0.38, −0.01)", "distance_to_the_next_valence_band_eV": 0.49}, "structure": {"cell": {"a": 5.426, "b": 5.559, "c": 6.874, "alpha": 70.61, "beta": 88.91, "gamma": 67.35}, "sites": [["Pb", "2i", 0.2301, 0.0882, 0.2426], ["C", "2i", 0.148, 0.4511, 0.5476], ["C", "2i", 0.375, 0.6238, 0.0041], ["O", "2i", 0.1975, 0.5886, 0.6403], ["O", "2i", 0.1831, 0.575, 0.0881], ["O", "2i", 0.3188, 0.2361, 0.5219], ["O", "2i", 0.3746, 0.8621, 0.925]], "relaxed_in": "r²SCAN+rVV10", "starting_structure": "a calculated one from the Materials Project"}, "ground_state": {"method": "r²SCAN+rVV10", "program": "dft", "energy_above_hull_meV_per_atom": 70, "magnetic_order": "none"}, "run_times": {"this_property": ["r²SCAN+rVV10 single point with band energies, 5 runs (14 atoms, 60 k-points): from 10 s (bands at 141 k-points) to 12 s (bands at 320 k-points) on 16 vCPUs (AMD EPYC), summing to 56 s.", "r²SCAN+rVV10 single point with band energies (14 atoms, 60 k-points, bands at 2 k-points): 7 s on 4 vCPUs (AMD EPYC).", "BoltzTraP2, band interpolation and Boltzmann transport (14 atoms, 4 bands, 648 irreducible k-points): 8 s on 4 vCPUs (AMD EPYC).", "Together these used 16 vCPU-minutes."]}}